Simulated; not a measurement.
{"formula": "SrGaO(BO3)", "space_group": "Pbam", "property": "orbital make-up of the electronic states", "method": {"name": "r²SCAN, with Löwdin's projections of the states", "program": "our DFT code", "known_error": "In our tests on 61 crystals, our DFT code and VASP agreed within 0.05 eV on a centre and 1 point on a share nine times in ten, but another choice of orbitals often changes a share by 10 to 60% of itself, and typically moves a centre by 0.1 eV, or by 0.3 for an early metal's d and 0.7 for a metal's p."}, "notes": ["Our DFT code projects the states on free atoms' orbitals, made orthogonal by Löwdin's method, and our own script averages over energy, so counts and shares are approximate.", "A shell's centre is the mean energy of the middle 80% of its filled states, over all its element's atoms, and its marks are the means around their 10% and 90% points. Its count includes its share of the bonds, so a formally empty shell has one too.", "What a shell has below the lowest energy that is counted, as in the 2s bands of N, O and F, is left out, so its count can be short.", "Energies are from the valence-band top, and states are counted down to −12 eV, or −17 for Ga 4s. A shell may have gaps between its marks, so its centre is a mean and needn't be a level. Weight in a distant band can pull a mark far out, and the centre too.", "The shares of the highest filled and the lowest empty state are means over any states that are degenerate with them. Those within 0.3 eV can differ, since a flatter band nearby can outweigh that state.", "The empty d shell of Sr is projected on for the shares, and not for the counts.", "The d shell of Sr is wide enough to take in part of the neighbours' states, so its weight in the filled states can be too high.", "The remaining notes are on the crystal's structure and ground state.", "The gap in r²SCAN is typically 20 to 30% too narrow, by our tests."], "caution": "Some of these results are doubtful; see the notes after them.", "structure": {"cell": {"a": 9.036, "b": 15.44, "c": 5.912}, "sites": [["Sr", "4g", 0.0726, 0.121, 0], ["Sr", "4h", 0.2138, 0.9796, 0.5], ["Ga", "8i", 0.0379, 0.6536, 0.2493], ["B", "4g", 0.2063, 0.425, 0], ["B", "4h", 0.0178, 0.1873, 0.5], ["O", "4g", 0.1547, 0.6454, 0], ["O", "4g", 0.1614, 0.9674, 0], ["O", "4h", 0.0294, 0.0993, 0.5], ["O", "4h", 0.1229, 0.6078, 0.5], ["O", "8i", 0.0105, 0.2309, 0.2956], ["O", "8i", 0.1406, 0.4034, 0.2037]], "relaxed_in": "r²SCAN", "starting_structure": "a calculated one from the Materials Project"}, "values": {"filled_shells": {"Ga 4s": {"electrons_per_atom": 0.5, "centre_eV": -5.53, "lower_mark_eV": -6.8, "upper_mark_eV": -2.9}, "Ga 4p": {"electrons_per_atom": 0.8, "centre_eV": -3.3, "lower_mark_eV": -5.9, "upper_mark_eV": -1.2}, "B 2p": {"electrons_per_atom": 1.0, "centre_eV": -3.69, "lower_mark_eV": -5.3, "upper_mark_eV": -2.7}, "O 2p": {"electrons_per_atom": 5.0, "centre_eV": -2.04, "lower_mark_eV": -5.2, "upper_mark_eV": -0.4}}, "shares_within_0.3_eV_of_the_valence_band_top_percent": {"O 2p": 94, "Sr 4d": 3, "Ga 4p": 1, "the rest": 2}, "shares_within_0.3_eV_of_the_conduction_band_bottom_percent": {"Ga 4s": 18, "O 2p": 6, "Sr 4d": 2, "Ga 4p": 2, "B 2p": 1, "the rest": 71}, "shares_of_the_highest_filled_state_percent": {"O 2p": 97, "Ga 4p": 1, "the rest": 2}, "shares_of_the_lowest_empty_state_percent": {"Ga 4s": 18, "O 2p": 4, "Sr 4d": 2, "B 2p": 1, "the rest": 75}}, "ground_state": {"method": "r²SCAN", "program": "our DFT code", "energy_above_hull_meV_per_atom": 5, "magnetic_order": "none"}, "notes_on_the_results": {"notes": ["The rest of the states lies in shells that aren't named, such as most elements' outer s, or in no orbital, as between the atoms. At the conduction-band bottom it is so large that the named shells are a poor description. Most metals' empty p shells aren't projected on, so their neighbours' counts and shares take in part of that weight.", "The remaining notes are on the crystal's structure and ground state.", "The crystal's relaxation began in space group P2_12_12 with 56 atoms in the primitive cell, and ended within 0.03 Å of the higher symmetry of space group Pbam.", "The crystal lies 5 meV per atom above another structure of this formula, a measured one (COD 1511162) in space group Pccn."]}, "run_times": {"this_property": ["Our DFT code, r²SCAN single point with density of states, 2 runs (56 atoms, 45 k-points, 240-point k-mesh for the density of states): 6.3 to 8.1 min each on 16 vCPUs.", "Of these, the runs added for the analysis of the shells (methods run: r²SCAN) used 2.2 vCPU-hours.", "Of these, the runs added for the analysis of the band edges (methods run: r²SCAN) used 1.7 vCPU-hours.", "A calculation may also rest on runs that weren't added for it."]}}